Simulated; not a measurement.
{"formula": "C14H15N5O", "space_group": "P-1", "property": "spin–orbit splittings at the band edges", "method": {"name": "r²SCAN with spin–orbit coupling", "program": "dft", "known_error": "In our tests on 11 semiconductors with no atom heavier than tellurium, r²SCAN's split-off energies were typically 5% under the measured ones (in Carrier and Wei, arXiv:cond-mat/0403409), while its gaps are usually too narrow, and its spin splittings have had only one test against measurement (Sakano et al., arXiv:1205.3005)."}, "notes": ["The bands, and so the gap, were made self-consistent with spin–orbit coupling, with no atom moved.", "The crystal has an inversion, which with time reversal keeps every level twofold, so no band's spins are split.", "Coordinates of k are in the reciprocal axes of the conventional cell."], "caution": "The crystal's structure or ground state is in some doubt; see the notes after the results.", "values": {"r²SCAN_gap_without_the_coupling_eV": 1.48, "r²SCAN_gap_with_the_coupling_eV": 1.48, "valence_top_at": "zone-boundary point k = (0, 0, 0.5)", "conduction_bottom_at": "zone-boundary point k = (0.5, 0, −0.5)", "valence_spin_splitting_meV": 0, "valence_spin_splitting_coefficient_α_eV_Å": 0, "conduction_spin_splitting_meV": 0, "conduction_spin_splitting_coefficient_α_eV_Å": 0}, "structure": {"cell": {"a": 5.91, "b": 10.058, "c": 10.626, "alpha": 93.17, "beta": 98.93, "gamma": 102.21}, "sites": [["C", "2i", -0.0031, 0.4966, 0.1882], ["C", "2i", 0.0523, 0.6254, 0.1246], ["C", "2i", 0.1178, 0.2976, 0.8981], ["C", "2i", 0.1355, 0.8596, 0.0167], ["C", "2i", 0.1524, 0.0424, 0.345], ["C", "2i", 0.1612, 0.9156, 0.3847], ["C", "2i", 0.1789, 0.6595, 0.476], ["C", "2i", 0.3042, 0.7812, 0.0369], ["C", "2i", 0.3282, 0.25, 0.2456], ["C", "2i", 0.3337, 0.1181, 0.2899], ["C", "2i", 0.3533, 0.8558, 0.3706], ["C", "2i", 0.4394, 0.3286, 0.5965], ["C", "2i", 0.463, 0.0673, 0.6839], ["C", "2i", 0.4739, 0.9398, 0.7226], ["H", "2i", 0.003, 0.0856, 0.3567], ["H", "2i", 0.0043, 0.6409, 0.4174], ["H", "2i", 0.0195, 0.8616, 0.4285], ["H", "2i", 0.1718, 0.956, 0.9741], ["H", "2i", 0.1775, 0.7167, 0.5665], ["H", "2i", 0.215, 0.561, 0.4978], ["H", "2i", 0.291, 0.3337, 0.8742], ["H", "2i", 0.3208, 0.4704, 0.165], ["H", "2i", 0.2972, 0.2842, 0.5166], ["H", "2i", 0.3112, 0.1075, 0.6958], ["H", "2i", 0.33, 0.8821, 0.7635], ["H", "2i", 0.3745, 0.3132, 0.6863], ["H", "2i", 0.476, 0.8144, 0.01], ["H", "2i", 0.4802, 0.301, 0.2056], ["H", "2i", 0.4886, 0.4384, 0.5911], ["O", "2i", 0.1917, 0.5403, 0.7746], ["N", "2i", 0.0761, 0.1799, 0.9514], ["N", "2i", 0.1524, 0.3066, 0.2515], ["N", "2i", 0.1725, 0.4285, 0.1997], ["N", "2i", 0.2636, 0.6643, 0.0908], ["N", "2i", 0.3563, 0.7282, 0.4068]], "relaxed_in": "r²SCAN+rVV10", "starting_structure": "a measured one from the Crystallography Open Database"}, "ground_state": {"method": "r²SCAN+rVV10", "program": "dft", "energy_above_hull_meV_per_atom": 234, "magnetic_order": "none"}, "notes_on_the_results": {"notes": ["Without the coupling, neither edge is a threefold level that lies clear of the other bands, so no split-off energy is given.", "The remaining notes are on the crystal's structure and ground state.", "Its volume ends 8% smaller than in the measured structure from which it began. The calculation leaves out thermal and zero-point expansion.", "In our tests on crystals of molecules, so narrow a gap in r²SCAN+rVV10 was typically 25 to 40% narrower than HSE06's, which may itself be too narrow."]}, "run_times": {"this_property": ["r²SCAN single point, 2 runs (70 atoms): 10 s (16 k-points) and 19 s (72 k-points) on 16 vCPUs (AMD EPYC).", "r²SCAN single point with band energies, 2 runs (70 atoms, 16 k-points): 29 s (bands at 82 k-points) and 33 s (bands at 81 k-points) on 16 vCPUs.", "r²SCAN+SOC single point with band energies (70 atoms, 16 k-points, with a search for the band edges over many further k-points): 31 s on 16 vCPUs (AMD EPYC).", "Together these used 33 vCPU-minutes."]}}